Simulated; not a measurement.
{"material": "amorphous SiO₂/largely crystalline HfO₂ with an oxide layer of 75% Al and 25% Ga", "family": "dipole layers between amorphous silica and largely crystalline hafnia", "design": {"dopant": "Ga", "codopant": "Al", "share": 75}, "added_cations_1e14_per_cm2": {"Al": 5.44, "Ga": 1.81}, "method": "Learned potentials made this structure. NEP89 quenched the two films, and PET-MAD relaxed them, and then, with every mass set to 25 u, melted the middle of the stack at 5000 K, held it at 3200 K for 4.5 ps, cooled it to 1400 K in 9 ps and then to 100 K, and relaxed it. r²SCAN at 500 eV (PAW, Γ point, dipole correction) then relaxed it for up to 12 steps, towards 0.12 eV/Å. Atoms tagged 0 stayed where the potentials put them, and those tagged 2 moved as one body. The undoped stacks' and crystalline oxides' values were calculated beforehand in the DFT code, with the same PAW files. A threshold shift is the vacuum step of a blank, which is the same stack with a layer of HfO₂, less this stack's.", "check_against_measurements": "This method missed its check: for six elements, differences between mean shifts were 0.32 V off, where 0.25 was allowed and predicting no change gives 0.44. That supports a large change's direction, and not its size. The other quantities are unchecked. Measured with Al alone, in other stacks: +40 mV for each 10¹⁴/cm² (Suarez-Segovia et al., IEEE Electron Device Letters), and +0.12 V for 0.56 nm of its oxide (Zheng et al., IEEE Transactions on Electron Devices, 2022). No measured shift was compared for Ga.", "limits": "There is no silicon channel, gate metal or fixed charge, and the layer was put at the interface by hand. The potentials have no explicit long-range electrostatics. PET-MAD's energies favour large dipoles more than r²SCAN's do, so it probably exaggerates differences between layers. The slab's free faces can set its gap. The melt's height is fixed by an assumed volume for each oxide, which the added thickness mostly repeats.", "note": "This is one small glass. Its step scatters from glass to glass by 0.6 to 1.2 V, depending on the layer, so only the mean of many is a prediction. A state's shares are as the DFT code divides it among the atoms, and another division would give other shares.", "zero_of_the_shifts": "The blank only adds HfO₂ to HfO₂, which should shift nothing, yet its vacuum step lies 0.26 ± 0.05 V from that of the stack with no layer, for an unknown cause. So the zero of these shifts is unsure by about that much, and those from the blank were mostly more negative than the measured ones.", "threshold_shift_of_all_cells_V": {"mean": 0.193, "standard_error": 0.076, "cells": 128, "mean_from_the_stack_with_no_layer": 0.458}, "r2SCAN": {"vacuum_step_hafnia_less_silica_eV": -2.284, "slab_gap_eV": 3.438, "highest_filled_state_shares": {"O": 0.95, "Si": 0.03, "Hf": 0.01, "Al": 0.01, "Ga": 0.0}, "lowest_empty_state_shares": {"O": 0.43, "Si": 0.0, "Hf": 0.57, "Al": 0.0, "Ga": 0.0}, "threshold_shift_V": 0.676, "largest_force_left_eV_per_angstrom": 0.078, "dopants": {"Al": {"effective_coordination_number": 4.12, "oxygen_bond_angstrom": 1.791, "share_of_its_oxygens_on_Si": 0.5, "share_of_its_oxygens_on_Hf": 0.65}, "Ga": {"effective_coordination_number": 4.5, "oxygen_bond_angstrom": 1.906, "share_of_its_oxygens_on_Si": 0.22, "share_of_its_oxygens_on_Hf": 0.78}}, "Si_O_Si_bridges": 42, "oxygens_on_one_Si": 12, "O_O_bonds": 0}, "structure_from_the_learned_potentials": {"cell_angstrom": [10.5, 10.5, 28.0], "elements": "O O O Si O Si O Si O O O Si Si O Si O Si O O Si O O O Si Si O O O Si Si O Si O Si O Si O Si O Si O O Si O Si O O O O Si O O O O O O O O O O Si O Si O Si O O O O O Si O Hf Hf O Hf O O O O O O Hf O Hf Hf O Hf O Hf O O O O O Hf Hf Hf O O Hf O Hf O O O O Hf Hf O O O Hf O O O Hf O O Hf O O O Hf O O O O O O Hf O Hf O O O Hf O O Hf O O Hf O Al Al O O O O Al Ga O O Al Al O O O O Ga O O Al", "tags": "11101001101000111110100100000011100101010110010010110101001111001000111022211212212212111122111211121212112121212212112221222121211121221212122111111111111111111111", "positions_angstrom": [[2.705, 5.792, 9.787], [4.711, 0.36, 9.659], [6.077, 8.253, 9.908], [3.048, 6.274, 8.266], [8.013, 6.749, 10.714], [3.704, 4.766, 5.801], [3.866, 1.414, 7.312], [3.538, 0.054, 10.713], [2.152, 9.187, 13.588], [5.513, 8.206, 5.187], [4.786, 4.96, 13.759], [8.765, 9.824, 6.119], [5.03, 0.634, 8.128], [2.208, 0.648, 5.363], [3.671, 8.908, 13.039], [9.508, 0.759, 11.855], [5.616, 7.156, 8.828], [7.984, 9.552, 10.73], [8.5, 1.426, 9.624], [8.962, 6.721, 6.31], [4.231, 0.143, 18.523], [8.94, 5.704, 7.59], [10.147, 10.12, 5.275], [2.756, 4.553, 10.853], [7.987, 1.631, 8.106], [7.657, 6.452, 5.34], [0.04, 3.918, 8.747], [5.44, 9.821, 7.237], [5.764, 9.775, 5.63], [8.961, 4.293, 8.387], [3.495, 1.145, 11.899], [7.259, 8.172, 11.018], [0.676, 1.547, 8.97], [3.611, 1.467, 5.711], [2.461, 5.691, 5.198], [4.11, 6.276, 14.399], [8.666, 0.412, 7.309], [9.085, 0.154, 10.431], [1.766, 6.825, 7.445], [0.974, 10.47, 8.88], [6.324, 6.992, 7.384], [8.081, 4.33, 9.721], [5.317, 4.152, 12.481], [6.371, 1.542, 8.179], [6.106, 6.777, 5.778], [0.498, 0.107, 15.095], [8.414, 3.063, 7.457], [5.112, 5.533, 5.375], [2.264, 10.225, 9.794], [1.471, 6.856, 5.836], [5.864, 5.735, 9.591], [10.213, 9.804, 9.64], [4.819, 0.511, 5.035], [1.904, 4.773, 12.215], [8.879, 8.308, 6.715], [6.724, 4.706, 11.911], [3.632, 4.993, 7.422], [3.628, 3.132, 5.389], [3.833, 9.152, 11.477], [10.476, 3.169, 11.271], [0.753, 9.142, 14.366], [7.027, 8.141, 12.616], [1.202, 9.896, 5.781], [1.726, 8.403, 5.302], [7.164, 5.373, 10.502], [1.096, 9.805, 7.386], [4.09, 7.516, 8.465], [7.354, 10.024, 5.302], [8.483, 2.49, 14.436], [2.261, 3.256, 10.02], [0.687, 2.933, 9.839], [10.402, 6.494, 5.569], [4.172, 9.32, 22.531], [9.429, 9.316, 22.543], [5.319, 0.567, 22.965], [0.985, 5.806, 18.626], [1.322, 3.941, 19.296], [0.393, 2.315, 21.147], [1.361, 0.459, 19.302], [5.645, 5.819, 21.146], [5.315, 4.07, 22.961], [3.958, 7.365, 13.218], [4.168, 5.817, 22.531], [8.175, 2.316, 20.96], [3.875, 0.636, 16.583], [1.51, 0.567, 21.429], [6.855, 4.05, 19.385], [2.465, 9.33, 18.601], [0.123, 2.628, 16.369], [7.771, 5.801, 18.819], [0.396, 9.317, 21.148], [8.17, 5.819, 20.96], [5.541, 1.386, 15.284], [3.053, 1.513, 14.76], [2.89, 5.674, 17.983], [1.505, 7.566, 21.425], [9.093, 3.964, 16.018], [0.722, 2.266, 18.344], [5.677, 9.691, 16.549], [2.879, 0.572, 22.904], [9.464, 9.713, 19.083], [0.072, 7.562, 22.959], [4.444, 6.208, 18.919], [5.315, 7.568, 22.962], [2.266, 1.804, 17.093], [6.926, 0.532, 19.263], [8.133, 0.568, 22.922], [5.956, 9.381, 18.479], [4.17, 2.317, 22.533], [8.151, 8.998, 17.793], [2.918, 5.814, 20.942], [10.445, 4.812, 14.284], [1.506, 4.065, 21.426], [2.924, 9.328, 20.944], [2.688, 5.888, 14.999], [5.65, 9.32, 21.152], [7.833, 2.398, 18.692], [2.743, 9.578, 16.643], [2.876, 4.069, 22.9], [9.427, 2.313, 22.543], [0.39, 5.814, 21.143], [9.58, 6.858, 18.777], [8.13, 7.568, 22.917], [6.76, 4.068, 21.442], [0.072, 4.064, 22.961], [5.158, 6.945, 15.422], [2.923, 2.315, 20.943], [9.329, 3.818, 18.281], [2.876, 7.569, 22.894], [9.483, 1.139, 18.631], [9.492, 7.637, 16.805], [8.312, 5.836, 16.857], [9.424, 5.814, 22.542], [7.506, 2.695, 16.786], [8.129, 4.067, 22.916], [8.179, 9.325, 20.961], [9.515, 0.945, 13.739], [0.076, 0.564, 22.964], [1.662, 7.572, 19.373], [6.765, 0.569, 21.446], [8.098, 7.622, 15.241], [5.649, 2.318, 21.153], [6.76, 7.568, 21.443], [5.935, 5.788, 17.706], [8.205, 8.599, 13.794], [0.559, 3.799, 12.816], [0.626, 2.274, 13.775], [7.73, 10.255, 14.313], [4.278, 4.182, 11.277], [5.534, 2.65, 13.156], [1.393, 1.765, 15.342], [6.689, 2.798, 14.874], [4.258, 8.127, 18.717], [0.544, 7.768, 15.24], [4.23, 1.372, 13.466], [1.01, 5.982, 15.094], [0.317, 5.775, 16.723], [9.886, 9.13, 13.454], [0.26, 9.021, 17.78], [6.718, 7.511, 19.386], [6.707, 6.154, 15.824], [4.706, 9.996, 13.821], [7.213, 4.57, 15.02], [6.128, 10.231, 14.959]]}, "structure_after_r2SCAN": {"cell_angstrom": [10.5, 10.5, 28.0], "elements": "O O O Si O Si O Si O O O Si Si O Si O Si O O Si O O O Si Si O O O Si Si O Si O Si O Si O Si O Si O O Si O Si O O O O Si O O O O O O O O O O Si O Si O Si O O O O O Si O Hf Hf O Hf O O O O O O Hf O Hf Hf O Hf O Hf O O O O O Hf Hf Hf O O Hf O Hf O O O O Hf Hf O O O Hf O O O Hf O O Hf O O O Hf O O O O O O Hf O Hf O O O Hf O O Hf O O Hf O Al Al O O O O Al Ga O O Al Al O O O O Ga O O Al", "tags": "11101001101000111110100100000011100101010110010010110101001111001000111022211212212212111122111211121212112121212212112221222121211121221212122111111111111111111111", "positions_angstrom": [[2.745, 5.745, 9.79], [4.666, 0.32, 9.635], [6.161, 8.288, 9.839], [3.048, 6.274, 8.266], [8.046, 6.725, 10.684], [3.704, 4.766, 5.801], [3.866, 1.414, 7.312], [3.528, -0.075, 10.691], [2.248, 8.869, 13.43], [5.513, 8.206, 5.187], [4.818, 4.679, 13.726], [8.765, 9.824, 6.119], [5.03, 0.634, 8.128], [2.208, 0.648, 5.363], [3.774, 8.642, 12.892], [9.753, 0.66, 11.744], [5.621, 7.167, 8.816], [8.022, 9.537, 10.895], [8.467, 1.374, 9.638], [8.962, 6.721, 6.31], [4.359, -0.254, 18.363], [8.94, 5.704, 7.59], [10.147, 10.12, 5.275], [2.827, 4.457, 10.799], [7.987, 1.631, 8.106], [7.657, 6.452, 5.34], [0.04, 3.918, 8.747], [5.44, 9.821, 7.237], [5.764, 9.775, 5.63], [8.961, 4.293, 8.387], [3.527, 0.952, 11.925], [7.277, 8.137, 11.003], [0.642, 1.493, 8.967], [3.611, 1.467, 5.711], [2.461, 5.691, 5.198], [4.241, 6.078, 14.282], [8.666, 0.412, 7.309], [9.103, 0.096, 10.392], [1.766, 6.825, 7.445], [0.944, 10.416, 8.876], [6.324, 6.992, 7.384], [8.071, 4.307, 9.712], [5.383, 3.972, 12.397], [6.371, 1.542, 8.179], [6.106, 6.777, 5.778], [0.646, -0.19, 14.967], [8.414, 3.063, 7.457], [5.112, 5.533, 5.375], [2.192, 10.143, 9.848], [1.471, 6.856, 5.836], [5.857, 5.764, 9.617], [10.144, 9.714, 9.532], [4.819, 0.511, 5.035], [2.01, 4.611, 12.198], [8.879, 8.308, 6.715], [6.749, 4.671, 11.893], [3.632, 4.993, 7.422], [3.628, 3.132, 5.389], [3.898, 8.98, 11.346], [10.509, 3.098, 11.238], [0.859, 8.856, 14.207], [7.011, 8.002, 12.599], [1.202, 9.896, 5.781], [1.726, 8.403, 5.302], [7.168, 5.363, 10.489], [1.096, 9.805, 7.386], [4.09, 7.516, 8.465], [7.354, 10.024, 5.302], [8.65, 2.247, 14.281], [2.282, 3.194, 9.945], [0.699, 2.893, 9.796], [10.402, 6.494, 5.569], [4.326, 8.918, 22.365], [9.582, 8.913, 22.378], [5.472, 0.165, 22.799], [1.184, 5.441, 18.464], [1.415, 3.558, 19.134], [0.546, 1.913, 20.981], [1.45, 0.008, 19.159], [5.798, 5.417, 20.98], [5.468, 3.668, 22.795], [4.112, 7.098, 13.031], [4.322, 5.415, 22.365], [8.328, 1.914, 20.794], [4.04, 0.237, 16.407], [1.663, 0.165, 21.263], [6.931, 3.654, 19.227], [2.668, 8.922, 18.41], [0.267, 2.324, 16.298], [7.998, 5.34, 18.618], [0.549, 8.915, 20.982], [8.324, 5.417, 20.794], [5.671, 1.076, 15.022], [3.202, 1.265, 14.712], [3.109, 5.262, 17.884], [1.658, 7.164, 21.259], [9.24, 3.669, 15.844], [0.893, 1.848, 18.227], [5.876, 9.422, 16.398], [3.032, 0.17, 22.738], [9.726, 9.365, 18.952], [0.225, 7.16, 22.793], [4.704, 5.802, 18.747], [5.468, 7.166, 22.796], [2.386, 1.348, 17.007], [7.015, 0.18, 19.108], [8.286, 0.166, 22.756], [6.146, 8.989, 18.32], [4.323, 1.915, 22.367], [8.338, 8.669, 17.709], [3.071, 5.412, 20.776], [10.556, 4.542, 14.221], [1.66, 3.663, 21.26], [3.077, 8.926, 20.778], [2.824, 5.787, 14.932], [5.803, 8.918, 20.986], [7.923, 2.015, 18.494], [2.931, 9.169, 16.451], [3.029, 3.666, 22.734], [9.58, 1.911, 22.377], [0.543, 5.412, 20.977], [9.75, 6.487, 18.628], [8.283, 7.166, 22.751], [6.914, 3.666, 21.276], [0.225, 3.662, 22.795], [5.34, 6.743, 15.255], [3.076, 1.913, 20.777], [9.318, 3.571, 18.127], [3.029, 7.167, 22.728], [9.612, 0.797, 18.475], [9.627, 7.327, 16.662], [8.498, 5.541, 16.646], [9.578, 5.411, 22.376], [7.608, 2.312, 16.6], [8.282, 3.664, 22.75], [8.332, 8.923, 20.795], [9.686, 0.694, 13.624], [0.23, 0.162, 22.798], [1.825, 7.203, 19.212], [6.918, 0.166, 21.28], [8.224, 7.388, 15.111], [5.802, 1.916, 20.987], [6.913, 7.166, 21.277], [6.14, 5.389, 17.47], [8.334, 8.368, 13.667], [0.695, 3.576, 12.764], [0.795, 2.033, 13.699], [7.898, 10.028, 14.196], [4.347, 4.029, 11.19], [5.666, 2.455, 13.003], [1.536, 1.462, 15.255], [6.838, 2.508, 14.69], [4.442, 7.722, 18.523], [0.607, 7.486, 15.068], [4.394, 1.156, 13.42], [1.148, 5.737, 14.959], [0.515, 5.492, 16.593], [10.006, 8.884, 13.277], [0.441, 8.663, 17.606], [6.856, 7.086, 19.214], [6.855, 5.868, 15.647], [4.779, 9.698, 13.735], [7.353, 4.273, 14.878], [6.271, 9.907, 14.764]]}, "run_times": ["melt and quench of 2 cells with the learned potential PET-MAD, 64 runs (164 atoms): 2,020 to 6,448 s each on 4 vCPUs (AMD EPYC, Intel Xeon).", "r²SCAN relaxation, 128 runs (164 atoms): 102 to 666 s each on 16 vCPUs (AMD EPYC, Intel Xeon).", "HSE06 single point, 4 runs (164 atoms): 408 to 1,128 s each on 16 vCPUs (AMD EPYC, Intel Xeon)."]}